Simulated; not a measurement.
{"formula": "La3Co2Ga2", "space_group": "Immm", "property": "electric field gradients and quadrupole couplings", "method": {"name": "r²SCAN", "program": "dft", "known_error": "In our tests on 74 crystals, none a known magnet or with a U, 83 quadrupole couplings lay typically 10% from the measured ones, but small ones can be far off, and in four salts with nearly degenerate d orbitals Fe's Mössbauer splittings were mostly 1.6 to 3 times too large."}, "notes": ["The gradients are for atoms at rest. Vzz is the tensor's principal value of largest size. A coupling is the size of eQVzz/h, for the isotope's tabulated quadrupole moment Q (Stone, IAEA, INDC(NDS)-0833, 2021). A site's number counts its element's sites in the structure's order.", "The gradients are those of the magnetic state, whose order, uneven filling of the orbitals or slight distortion can give a site a gradient or an asymmetry that the structure's symmetry forbids. Where it makes a site's atoms differ, the largest is given. An NQR line leaves out the hyperfine field of that order, which would split it.", "The remaining notes are on the crystal's structure and ground state.", "r²SCAN puts the magnetic metals Cr, Fe and Co too low in energy beside many of their compounds, so one that has been made can seem unstable, most of all where that element is among its competing phases.", "r²SCAN can give a metal moments that are too large, or that the real one lacks, and can choose the wrong order."], "caution": "Some of these results are doubtful; see the notes after them.", "structure": {"cell": {"a": 4.374, "b": 4.375, "c": 17.623}, "sites": [["La", "2a", 0, 0, 0], ["La", "4j", 0.5, 0, 0.3226], ["Co", "4i", 0, 0, 0.4364], ["Ga", "4j", 0.5, 0, 0.1307]], "relaxed_in": "r²SCAN", "starting_structure": "a calculated one from the Alexandria database"}, "values": {"sites": {"La1": {"Vzz_1e21_V_per_m2": -9.95, "asymmetry": 0.26, "isotope": "139La", "quadrupole_coupling_size_MHz": 49.5, "highest_NQR_line_MHz": 10.5}, "La2": {"Vzz_1e21_V_per_m2": 7.11, "asymmetry": 0.08, "isotope": "139La", "quadrupole_coupling_size_MHz": 35.4, "highest_NQR_line_MHz": 7.58}, "Co": {"Vzz_1e21_V_per_m2": -4.67, "asymmetry": 0.69, "isotope": "59Co", "quadrupole_coupling_size_MHz": 47.5, "highest_NQR_line_MHz": 9.65}, "Ga": {"Vzz_1e21_V_per_m2": -4.44, "asymmetry": 0.38, "Vzz_axis": "along b", "isotope": "69Ga", "quadrupole_coupling_size_MHz": 18.4, "highest_NQR_line_MHz": 9.39}}}, "ground_state": {"method": "r²SCAN", "program": "dft", "energy_above_hull_meV_per_atom": 90, "magnetic_order": "antiferromagnetic"}, "notes_on_the_results": {"notes": ["By Löwdin's projections, Ga's p orbital along the axis of Vzz holds 0.86 electrons, and the two across it 0.82 each on average. These counts move charge from anions to cations, so they compare only between sites with like neighbours, and to about 0.03 electron. In our tests an imbalance of under 0.2 electron followed the gradient poorly.", "At La1, La2 and Co, a coarser mesh of k-points may change the gradient by up to a quarter, or by 0.04 × 10²¹ V/m² where it is small.", "The remaining notes are on the crystal's structure and ground state.", "In its magnetic order, a distortion strains the crystal by up to 0.2%, which is averaged out in the structure that is given."]}, "run_times": {"this_property": ["r²SCAN single point with electric field gradients, 2 runs (14 atoms, spin-polarised): 56 s (288 k-points) and 2.5 min (600 k-points) on 16 vCPUs.", "r²SCAN single point (14 atoms, 288 k-points, spin-polarised): 72 s on 16 vCPUs (AMD EPYC).", "Together these used 73 vCPU-minutes."]}}